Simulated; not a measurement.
{"formula": "Dy3NiGaS7", "space_group": "P6_3", "property": "Bader charges", "method": {"name": "r²SCAN, with Bader's analysis of the density", "program": "our DFT code", "known_error": "In our tests on ten compounds of lanthanides with 4f in the core, our DFT code's charge on the lanthanide was 0.03 to 0.08 e higher than VASP's, and no other element's differed by more."}, "notes": ["A Bader charge is not an oxidation state: in a salt it's usually smaller, and in an alloy it also counts how the atoms share the space.", "Our own script averages the atoms' charges, and gives any maximum of the density on a bond between two like atoms of a non-metal or metalloid to those atoms.", "The remaining notes are on the crystal's structure and ground state.", "Dy is calculated as trivalent, with its 4f electrons held in the core, so their moment and levels are left out. Its PAW file is pslibrary's, regenerated with an added f projector that was set by agreement with VASP.", "r²SCAN can choose the wrong magnetic order, or give one to a crystal that really has none."], "caution": "The crystal's structure or ground state is in some doubt; see the notes after the results.", "structure": {"cell": {"a": 9.555, "c": 6.143}, "sites": [["Dy", "6c", 0.1564, 0.3763, 0], ["Ni", "2a", 0, 0, 0.3331], ["Ga", "2b", "1/3", "2/3", 0.4264], ["S", "2b", "1/3", "2/3", 0.7913], ["S", "6c", 0.0875, 0.5666, 0.2691], ["S", "6c", 0.1014, 0.2322, 0.5937]], "relaxed_in": "r²SCAN", "starting_structure": "a calculated one from the Materials Project"}, "values": {"mean_charges_e": {"Dy": 1.99, "Ni": 0.81, "Ga": 1.32, "S": -1.16}, "mean_basin_volumes_Å3": {"Dy": 15.5, "Ni": 10.3, "Ga": 11.4, "S": 24.9}}, "ground_state": {"method": "r²SCAN", "program": "our DFT code", "energy_above_hull_meV_per_atom": 1, "magnetic_order_without_4f_moments": "antiferromagnetic"}, "notes_on_the_results": {"notes": ["The remaining notes are on the crystal's structure and ground state.", "Without a U, the gap in r²SCAN of a compound with moments on an open d shell can be several times too narrow."]}, "run_times": {"this_property": ["Our DFT code, r²SCAN single point with Bader charges (24 atoms, 96 k-points, spin-polarised): 67 s on 16 vCPUs (AMD EPYC)."]}}